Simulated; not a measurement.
{"series": "Dopants on 1.85% of the Ge sites of Ge (8.1×10²⁰ cm⁻³)", "what_changes": "the dopant", "about": "These values are gathered from the members' own records, and the series may have further members that aren't given here. A pair of members is compared in the methods that have both. The methods disagree on it if two put it in opposite orders, each by more than any stated margin, and it's otherwise too close to tell if one is within that margin. Signs are counted likewise. A percentage is null where the mean size is within the margin. Agreement between methods doesn't show that they're right.", "quantities": [{"quantity": "free electrons for each dopant, with holes negative", "methods_and_checks": ["Plane-wave PAW calculations in VASP 6.6.1 (our patched build) of ordered supercells with the undoped lattice, on r²SCAN's structures (with rVV10 in a layered host), with no spin–orbit coupling. Our own script unfolds their bands onto the host's."], "members": [{"member": "B", "note": "In HSE06, r²SCAN and TASK the undoped host has a valley further into the gap than the edge that is followed.", "HSE06": -1.0, "r²SCAN": -1.0, "TASK": -1.0, "LAK": -1.0}, {"member": "C", "note": "In HSE06, r²SCAN, TASK and LAK other states lie between the host's edges, so the cell's own gap is narrower. In HSE06, r²SCAN and TASK the undoped host has a valley further into the gap than the edge that is followed.", "HSE06": 0.0, "r²SCAN": 0.0, "TASK": 0.0, "LAK": 0.0}, {"member": "N", "note": "In HSE06 and r²SCAN its carriers are neither clearly free nor clearly bound. In HSE06, r²SCAN, TASK and LAK a band edge isn't well defined. In HSE06, r²SCAN and TASK the undoped host has a valley further into the gap than the edge that is followed.", "TASK": 0.0, "LAK": 0.0}, {"member": "Al", "note": "In HSE06, r²SCAN and TASK the undoped host has a valley further into the gap than the edge that is followed.", "HSE06": -1.0, "r²SCAN": -1.0, "TASK": -1.0, "LAK": -1.0}, {"member": "Si", "note": "In TASK other states lie between the host's edges, so the cell's own gap is narrower. In HSE06, r²SCAN and TASK the undoped host has a valley further into the gap than the edge that is followed.", "HSE06": 0.0, "r²SCAN": 0.0, "TASK": 0.0, "LAK": 0.0}, {"member": "P", "note": "In HSE06, r²SCAN, TASK and LAK its effect on the Fermi level is uncertain. In HSE06, r²SCAN and TASK the undoped host has a valley further into the gap than the edge that is followed.", "HSE06": 1.0, "r²SCAN": 1.0, "TASK": 1.0, "LAK": 1.0}, {"member": "Ga", "note": "In HSE06, r²SCAN and TASK the undoped host has a valley further into the gap than the edge that is followed.", "HSE06": -1.0, "r²SCAN": -1.0, "TASK": -1.0, "LAK": -1.0}, {"member": "As", "note": "In HSE06, r²SCAN, TASK and LAK its effect on the Fermi level is uncertain. In HSE06, r²SCAN and TASK the undoped host has a valley further into the gap than the edge that is followed.", "HSE06": 1.0, "r²SCAN": 1.0, "TASK": 1.0, "LAK": 1.0}, {"member": "In", "note": "In HSE06, r²SCAN and TASK the undoped host has a valley further into the gap than the edge that is followed.", "HSE06": -1.0, "r²SCAN": -1.0, "TASK": -1.0, "LAK": -1.0}, {"member": "Sn", "note": "In r²SCAN and TASK other states lie between the host's edges, so the cell's own gap is narrower. In HSE06, r²SCAN and TASK the undoped host has a valley further into the gap than the edge that is followed.", "HSE06": 0.0, "r²SCAN": 0.0, "TASK": 0.0, "LAK": 0.0}, {"member": "Sb", "note": "In HSE06, r²SCAN and TASK the undoped host has a valley further into the gap than the edge that is followed.", "HSE06": 1.0, "r²SCAN": 1.0, "TASK": 1.0, "LAK": 1.0}, {"member": "Te", "note": "In HSE06, r²SCAN and TASK the undoped host has a valley further into the gap than the edge that is followed.", "HSE06": 2.0, "r²SCAN": 2.0, "TASK": 2.0, "LAK": 2.0}, {"member": "Bi", "note": "In HSE06, r²SCAN and TASK the undoped host has a valley further into the gap than the edge that is followed.", "HSE06": 1.0, "r²SCAN": 1.0, "TASK": 1.0, "LAK": 1.0}], "agreement": {"margin": 0.15, "all methods": {"on_each_member's_sign": {"agree": 9, "disagree": 0, "too_close_to_tell": 4}, "on_each_pair's_order": {"agree": 60, "disagree": 0, "too_close_to_tell": 18}}, "LAK against TASK": {"on_each_member's_sign": {"agree": 9, "disagree": 0, "too_close_to_tell": 4}, "on_each_pair's_order": {"agree": 60, "disagree": 0, "too_close_to_tell": 18}, "mean_difference": 0.0, "mean_absolute_difference_as_percent_of_the_mean_size": 0.0, "mean_absolute_difference_in_changes_between_members_as_percent_of_their_mean_size": 0.0}, "HSE06 against TASK": {"on_each_member's_sign": {"agree": 9, "disagree": 0, "too_close_to_tell": 3}, "on_each_pair's_order": {"agree": 51, "disagree": 0, "too_close_to_tell": 15}, "mean_difference": 0.0, "mean_absolute_difference_as_percent_of_the_mean_size": 0.0, "mean_absolute_difference_in_changes_between_members_as_percent_of_their_mean_size": 0.0}, "r²SCAN against TASK": {"on_each_member's_sign": {"agree": 9, "disagree": 0, "too_close_to_tell": 3}, "on_each_pair's_order": {"agree": 51, "disagree": 0, "too_close_to_tell": 15}, "mean_difference": 0.0, "mean_absolute_difference_as_percent_of_the_mean_size": 0.0, "mean_absolute_difference_in_changes_between_members_as_percent_of_their_mean_size": 0.0}}}, {"quantity": "the gap between the cell's own filled and empty bands, at the undoped lattice, in eV", "methods_and_checks": ["Plane-wave PAW calculations in VASP 6.6.1 (our patched build) of ordered supercells with the undoped lattice, on r²SCAN's structures (with rVV10 in a layered host), with no spin–orbit coupling. Our own script unfolds their bands onto the host's. It's over the k-points that were run, and counts the dopant's own bands. It's negative where they overlap, and isn't given where the carriers are clearly free or a band is partly filled."], "members": [{"member": "B", "note": "In HSE06, r²SCAN and TASK the undoped host has a valley further into the gap than the edge that is followed."}, {"member": "C", "note": "In HSE06, r²SCAN, TASK and LAK other states lie between the host's edges, so the cell's own gap is narrower. In HSE06, r²SCAN and TASK the undoped host has a valley further into the gap than the edge that is followed.", "HSE06": 0.0, "r²SCAN": -0.011, "TASK": 0.0, "LAK": 0.0}, {"member": "N", "note": "In HSE06 and r²SCAN its carriers are neither clearly free nor clearly bound. In HSE06, r²SCAN, TASK and LAK a band edge isn't well defined. In HSE06, r²SCAN and TASK the undoped host has a valley further into the gap than the edge that is followed."}, {"member": "Al", "note": "In HSE06, r²SCAN and TASK the undoped host has a valley further into the gap than the edge that is followed."}, {"member": "Si", "note": "In TASK other states lie between the host's edges, so the cell's own gap is narrower. In HSE06, r²SCAN and TASK the undoped host has a valley further into the gap than the edge that is followed.", "HSE06": 0.75, "r²SCAN": 0.42, "TASK": 0.748, "LAK": 0.771}, {"member": "P", "note": "In HSE06, r²SCAN, TASK and LAK its effect on the Fermi level is uncertain. In HSE06, r²SCAN and TASK the undoped host has a valley further into the gap than the edge that is followed."}, {"member": "Ga", "note": "In HSE06, r²SCAN and TASK the undoped host has a valley further into the gap than the edge that is followed."}, {"member": "As", "note": "In HSE06, r²SCAN, TASK and LAK its effect on the Fermi level is uncertain. In HSE06, r²SCAN and TASK the undoped host has a valley further into the gap than the edge that is followed."}, {"member": "In", "note": "In HSE06, r²SCAN and TASK the undoped host has a valley further into the gap than the edge that is followed."}, {"member": "Sn", "note": "In r²SCAN and TASK other states lie between the host's edges, so the cell's own gap is narrower. In HSE06, r²SCAN and TASK the undoped host has a valley further into the gap than the edge that is followed.", "HSE06": 0.698, "r²SCAN": 0.368, "TASK": 0.686, "LAK": 0.743}, {"member": "Sb", "note": "In HSE06, r²SCAN and TASK the undoped host has a valley further into the gap than the edge that is followed."}, {"member": "Te", "note": "In HSE06, r²SCAN and TASK the undoped host has a valley further into the gap than the edge that is followed."}, {"member": "Bi", "note": "In HSE06, r²SCAN and TASK the undoped host has a valley further into the gap than the edge that is followed."}], "agreement": {"margin": 0.01, "all methods": {"on_each_member's_sign": {"agree": 2, "disagree": 0, "too_close_to_tell": 1}, "on_each_pair's_order": {"agree": 3, "disagree": 0}}, "r²SCAN against HSE06": {"on_each_member's_sign": {"agree": 2, "disagree": 0, "too_close_to_tell": 1}, "on_each_pair's_order": {"agree": 3, "disagree": 0}, "mean_difference": -0.224, "mean_absolute_difference_as_percent_of_the_mean_size": 46.3, "mean_absolute_difference_in_changes_between_members_as_percent_of_their_mean_size": 42.5}, "TASK against HSE06": {"on_each_member's_sign": {"agree": 2, "disagree": 0, "too_close_to_tell": 1}, "on_each_pair's_order": {"agree": 3, "disagree": 0}, "mean_difference": -0.00467, "mean_absolute_difference_as_percent_of_the_mean_size": 1.0, "mean_absolute_difference_in_changes_between_members_as_percent_of_their_mean_size": 1.6}, "LAK against HSE06": {"on_each_member's_sign": {"agree": 2, "disagree": 0, "too_close_to_tell": 1}, "on_each_pair's_order": {"agree": 3, "disagree": 0}, "mean_difference": 0.022, "mean_absolute_difference_as_percent_of_the_mean_size": 4.6, "mean_absolute_difference_in_changes_between_members_as_percent_of_their_mean_size": 6.0}}}, {"quantity": "the change in the gap between the host's band edges, at the undoped lattice, in eV", "methods_and_checks": ["Plane-wave PAW calculations in VASP 6.6.1 (our patched build) of ordered supercells with the undoped lattice, on r²SCAN's structures (with rVV10 in a layered host), with no spin–orbit coupling. Our own script unfolds their bands onto the host's. None of these functionals has the carriers' dynamical screening, which narrows a real doped crystal's gap, and only the hybrid has part of their exchange. The gap's narrowing by carriers missed our check: for Si in β-Ga₂O₃ and Zn in GaAs, HSE06 gave only about 12% of that inferred from measurements, and the meta-GGAs about 5%. It missed our check on the differences between one host's dopants. The array's shape matters. For 147 dopants in two shapes of cell, scaled to one concentration, r²SCAN's change of gap differed by a median of 0.012 eV (28% of it), and for one in ten by over 0.04 eV, or more than its own size. The edges are the host's own, at Γ and at L, and each is the mean of any states that the dopant splits, at one k-point of the cell. Its own states, a split-off one or another valley may lie further into the gap."], "members": [{"member": "B", "note": "In HSE06, r²SCAN and TASK the undoped host has a valley further into the gap than the edge that is followed.", "HSE06": -0.063, "r²SCAN": -0.031, "TASK": -0.044, "LAK": -0.039}, {"member": "C", "note": "In HSE06, r²SCAN, TASK and LAK other states lie between the host's edges, so the cell's own gap is narrower. In HSE06, r²SCAN and TASK the undoped host has a valley further into the gap than the edge that is followed.", "HSE06": -0.2, "r²SCAN": -0.211, "TASK": -0.276, "LAK": -0.244}, {"member": "N", "note": "In HSE06 and r²SCAN its carriers are neither clearly free nor clearly bound. In HSE06, r²SCAN, TASK and LAK a band edge isn't well defined. In HSE06, r²SCAN and TASK the undoped host has a valley further into the gap than the edge that is followed."}, {"member": "Al", "note": "In HSE06, r²SCAN and TASK the undoped host has a valley further into the gap than the edge that is followed.", "HSE06": -0.043, "r²SCAN": -0.011, "TASK": -0.013, "LAK": -0.021}, {"member": "Si", "note": "In TASK other states lie between the host's edges, so the cell's own gap is narrower. In HSE06, r²SCAN and TASK the undoped host has a valley further into the gap than the edge that is followed.", "HSE06": 0.016, "r²SCAN": 0.016, "TASK": 0.017, "LAK": 0.017}, {"member": "P", "note": "In HSE06, r²SCAN, TASK and LAK its effect on the Fermi level is uncertain. In HSE06, r²SCAN and TASK the undoped host has a valley further into the gap than the edge that is followed.", "HSE06": -0.101, "r²SCAN": -0.067, "TASK": -0.081, "LAK": -0.079}, {"member": "Ga", "note": "In HSE06, r²SCAN and TASK the undoped host has a valley further into the gap than the edge that is followed.", "HSE06": -0.069, "r²SCAN": -0.038, "TASK": -0.043, "LAK": -0.049}, {"member": "As", "note": "In HSE06, r²SCAN, TASK and LAK its effect on the Fermi level is uncertain. In HSE06, r²SCAN and TASK the undoped host has a valley further into the gap than the edge that is followed.", "HSE06": -0.088, "r²SCAN": -0.055, "TASK": -0.067, "LAK": -0.067}, {"member": "In", "note": "In HSE06, r²SCAN and TASK the undoped host has a valley further into the gap than the edge that is followed.", "HSE06": -0.137, "r²SCAN": -0.104, "TASK": -0.118, "LAK": -0.122}, {"member": "Sn", "note": "In r²SCAN and TASK other states lie between the host's edges, so the cell's own gap is narrower. In HSE06, r²SCAN and TASK the undoped host has a valley further into the gap than the edge that is followed.", "HSE06": -0.006, "r²SCAN": -0.007, "TASK": -0.012, "LAK": -0.01}, {"member": "Sb", "note": "In HSE06, r²SCAN and TASK the undoped host has a valley further into the gap than the edge that is followed.", "HSE06": -0.028, "r²SCAN": -0.001, "TASK": -0.009, "LAK": -0.009}, {"member": "Te", "note": "In HSE06, r²SCAN and TASK the undoped host has a valley further into the gap than the edge that is followed.", "HSE06": -0.134, "r²SCAN": -0.052, "TASK": -0.08, "LAK": -0.09}, {"member": "Bi", "note": "In HSE06, r²SCAN and TASK the undoped host has a valley further into the gap than the edge that is followed.", "HSE06": -0.073, "r²SCAN": -0.043, "TASK": -0.065, "LAK": -0.064}], "agreement": {"margin": 0.01, "all methods": {"on_each_member's_sign": {"agree": 10, "disagree": 0, "too_close_to_tell": 2}, "on_each_pair's_order": {"agree": 55, "disagree": 1, "too_close_to_tell": 10}}, "r²SCAN against HSE06": {"on_each_member's_sign": {"agree": 10, "disagree": 0, "too_close_to_tell": 2}, "on_each_pair's_order": {"agree": 56, "disagree": 1, "too_close_to_tell": 9}, "mean_difference": 0.0268, "mean_absolute_difference_as_percent_of_the_mean_size": 36.1, "mean_absolute_difference_in_changes_between_members_as_percent_of_their_mean_size": 34.4}, "TASK against HSE06": {"on_each_member's_sign": {"agree": 10, "disagree": 0, "too_close_to_tell": 2}, "on_each_pair's_order": {"agree": 57, "disagree": 0, "too_close_to_tell": 9}, "mean_difference": 0.0113, "mean_absolute_difference_as_percent_of_the_mean_size": 31.2, "mean_absolute_difference_in_changes_between_members_as_percent_of_their_mean_size": 42.8}, "LAK against HSE06": {"on_each_member's_sign": {"agree": 10, "disagree": 0, "too_close_to_tell": 2}, "on_each_pair's_order": {"agree": 60, "disagree": 0, "too_close_to_tell": 6}, "mean_difference": 0.0124, "mean_absolute_difference_as_percent_of_the_mean_size": 25.6, "mean_absolute_difference_in_changes_between_members_as_percent_of_their_mean_size": 31.1}}}, {"quantity": "the change in the gap once the lattice is free, in eV", "methods_and_checks": ["Plane-wave PAW calculations in VASP 6.6.1 (our patched build) of ordered supercells with the undoped lattice, on r²SCAN's structures (with rVV10 in a layered host), with no spin–orbit coupling. Our own script unfolds their bands onto the host's. None of these functionals has the carriers' dynamical screening, which narrows a real doped crystal's gap, and only the hybrid has part of their exchange. The gap's narrowing by carriers missed our check: for Si in β-Ga₂O₃ and Zn in GaAs, HSE06 gave only about 12% of that inferred from measurements, and the meta-GGAs about 5%. It missed our check on the differences between one host's dopants. The array's shape matters. For 147 dopants in two shapes of cell, scaled to one concentration, r²SCAN's change of gap differed by a median of 0.012 eV (28% of it), and for one in ten by over 0.04 eV, or more than its own size. The edges are the host's own, at Γ and at L, and each is the mean of any states that the dopant splits, at one k-point of the cell. Its own states, a split-off one or another valley may lie further into the gap. To that is added the undoped host's change of gap, in r²SCAN, under the strain that would free the doped cell."], "members": [{"member": "B", "note": "In HSE06, r²SCAN and TASK the undoped host has a valley further into the gap than the edge that is followed.", "HSE06": -0.004, "r²SCAN": 0.028, "TASK": 0.014, "LAK": 0.02}, {"member": "C", "note": "In HSE06, r²SCAN, TASK and LAK other states lie between the host's edges, so the cell's own gap is narrower. In HSE06, r²SCAN and TASK the undoped host has a valley further into the gap than the edge that is followed.", "HSE06": -0.134, "r²SCAN": -0.145, "TASK": -0.21, "LAK": -0.178}, {"member": "N", "note": "In HSE06 and r²SCAN its carriers are neither clearly free nor clearly bound. In HSE06, r²SCAN, TASK and LAK a band edge isn't well defined. In HSE06, r²SCAN and TASK the undoped host has a valley further into the gap than the edge that is followed."}, {"member": "Al", "note": "In HSE06, r²SCAN and TASK the undoped host has a valley further into the gap than the edge that is followed.", "HSE06": -0.049, "r²SCAN": -0.017, "TASK": -0.019, "LAK": -0.027}, {"member": "Si", "note": "In TASK other states lie between the host's edges, so the cell's own gap is narrower. In HSE06, r²SCAN and TASK the undoped host has a valley further into the gap than the edge that is followed.", "HSE06": 0.025, "r²SCAN": 0.024, "TASK": 0.026, "LAK": 0.026}, {"member": "P", "note": "In HSE06, r²SCAN, TASK and LAK its effect on the Fermi level is uncertain. In HSE06, r²SCAN and TASK the undoped host has a valley further into the gap than the edge that is followed.", "HSE06": -0.107, "r²SCAN": -0.074, "TASK": -0.088, "LAK": -0.085}, {"member": "Ga", "note": "In HSE06, r²SCAN and TASK the undoped host has a valley further into the gap than the edge that is followed.", "HSE06": -0.07, "r²SCAN": -0.039, "TASK": -0.044, "LAK": -0.05}, {"member": "As", "note": "In HSE06, r²SCAN, TASK and LAK its effect on the Fermi level is uncertain. In HSE06, r²SCAN and TASK the undoped host has a valley further into the gap than the edge that is followed.", "HSE06": -0.11, "r²SCAN": -0.076, "TASK": -0.089, "LAK": -0.088}, {"member": "In", "note": "In HSE06, r²SCAN and TASK the undoped host has a valley further into the gap than the edge that is followed.", "HSE06": -0.168, "r²SCAN": -0.135, "TASK": -0.149, "LAK": -0.153}, {"member": "Sn", "note": "In r²SCAN and TASK other states lie between the host's edges, so the cell's own gap is narrower. In HSE06, r²SCAN and TASK the undoped host has a valley further into the gap than the edge that is followed.", "HSE06": -0.037, "r²SCAN": -0.038, "TASK": -0.043, "LAK": -0.041}, {"member": "Sb", "note": "In HSE06, r²SCAN and TASK the undoped host has a valley further into the gap than the edge that is followed.", "HSE06": -0.077, "r²SCAN": -0.05, "TASK": -0.058, "LAK": -0.058}, {"member": "Te", "note": "In HSE06, r²SCAN and TASK the undoped host has a valley further into the gap than the edge that is followed.", "HSE06": -0.194, "r²SCAN": -0.112, "TASK": -0.14, "LAK": -0.149}, {"member": "Bi", "note": "In HSE06, r²SCAN and TASK the undoped host has a valley further into the gap than the edge that is followed.", "HSE06": -0.135, "r²SCAN": -0.105, "TASK": -0.127, "LAK": -0.126}], "agreement": {"margin": 0.01, "all methods": {"on_each_member's_sign": {"agree": 11, "disagree": 0, "too_close_to_tell": 1}, "on_each_pair's_order": {"agree": 56, "disagree": 4, "too_close_to_tell": 6}}, "r²SCAN against HSE06": {"on_each_member's_sign": {"agree": 11, "disagree": 0, "too_close_to_tell": 1}, "on_each_pair's_order": {"agree": 56, "disagree": 3, "too_close_to_tell": 7}, "mean_difference": 0.0268, "mean_absolute_difference_as_percent_of_the_mean_size": 31.3, "mean_absolute_difference_in_changes_between_members_as_percent_of_their_mean_size": 31.3}, "TASK against HSE06": {"on_each_member's_sign": {"agree": 11, "disagree": 0, "too_close_to_tell": 1}, "on_each_pair's_order": {"agree": 58, "disagree": 3, "too_close_to_tell": 5}, "mean_difference": 0.0111, "mean_absolute_difference_as_percent_of_the_mean_size": 26.8, "mean_absolute_difference_in_changes_between_members_as_percent_of_their_mean_size": 38.8}, "LAK against HSE06": {"on_each_member's_sign": {"agree": 11, "disagree": 0, "too_close_to_tell": 1}, "on_each_pair's_order": {"agree": 57, "disagree": 3, "too_close_to_tell": 6}, "mean_difference": 0.0126, "mean_absolute_difference_as_percent_of_the_mean_size": 22.3, "mean_absolute_difference_in_changes_between_members_as_percent_of_their_mean_size": 28.5}}}, {"quantity": "the Fermi level's depth into the valence band, in eV", "methods_and_checks": ["Plane-wave PAW calculations in VASP 6.6.1 (our patched build) of ordered supercells with the undoped lattice, on r²SCAN's structures (with rVV10 in a layered host), with no spin–orbit coupling. Our own script unfolds their bands onto the host's. The rise of the absorption edge, or of the Fermi level over the valence edge, missed our check: for 10 donors in oxides and GaN, HSE06's was always above the measured one, by a median of 0.24 eV, or 82%, and the meta-GGAs' by 0.23 to 0.29 eV. It had the right order in 39 of the 41 pairs of one lab's samples that differ by over 0.05 eV. Between two shapes of cell, for 120 donors and acceptors in r²SCAN, the dopant's effect on the Fermi level differed by a median of 0.006 eV (2% of its depth), and for one in ten by over 0.04 eV (9%). Its effect on the mass differed by under 4% of the mass for nine in ten."], "members": [{"member": "B", "note": "In HSE06, r²SCAN and TASK the undoped host has a valley further into the gap than the edge that is followed.", "HSE06": 0.361, "r²SCAN": 0.357, "TASK": 0.394, "LAK": 0.351}, {"member": "Al", "note": "In HSE06, r²SCAN and TASK the undoped host has a valley further into the gap than the edge that is followed.", "HSE06": 0.357, "r²SCAN": 0.351, "TASK": 0.387, "LAK": 0.347}, {"member": "Ga", "note": "In HSE06, r²SCAN and TASK the undoped host has a valley further into the gap than the edge that is followed.", "HSE06": 0.365, "r²SCAN": 0.361, "TASK": 0.397, "LAK": 0.354}, {"member": "In", "note": "In HSE06, r²SCAN and TASK the undoped host has a valley further into the gap than the edge that is followed.", "HSE06": 0.363, "r²SCAN": 0.358, "TASK": 0.391, "LAK": 0.349}], "agreement": {"margin": 0.03, "all methods": {"on_each_member's_sign": {"agree": 4, "disagree": 0}, "on_each_pair's_order": {"agree": 0, "disagree": 0, "too_close_to_tell": 6}}, "r²SCAN against HSE06": {"on_each_member's_sign": {"agree": 4, "disagree": 0}, "on_each_pair's_order": {"agree": 0, "disagree": 0, "too_close_to_tell": 6}, "mean_difference": -0.00475, "mean_absolute_difference_as_percent_of_the_mean_size": 1.3, "mean_absolute_difference_in_changes_between_members_as_percent_of_their_mean_size": null}, "TASK against HSE06": {"on_each_member's_sign": {"agree": 4, "disagree": 0}, "on_each_pair's_order": {"agree": 0, "disagree": 0, "too_close_to_tell": 6}, "mean_difference": 0.0308, "mean_absolute_difference_as_percent_of_the_mean_size": 8.5, "mean_absolute_difference_in_changes_between_members_as_percent_of_their_mean_size": null}, "LAK against HSE06": {"on_each_member's_sign": {"agree": 4, "disagree": 0}, "on_each_pair's_order": {"agree": 0, "disagree": 0, "too_close_to_tell": 6}, "mean_difference": -0.0113, "mean_absolute_difference_as_percent_of_the_mean_size": 3.1, "mean_absolute_difference_in_changes_between_members_as_percent_of_their_mean_size": null}}}, {"quantity": "the holes' optical mass, in free electron masses", "methods_and_checks": ["Plane-wave PAW calculations in VASP 6.6.1 (our patched build) of ordered supercells with the undoped lattice, on r²SCAN's structures (with rVV10 in a layered host), with no spin–orbit coupling. Our own script unfolds their bands onto the host's. The masses missed our check against measured plasma energies: for 10 pairs of host and dopant, HSE06's median error was 32%, and the meta-GGAs' 19 to 34%. In HSE06, Mo in In₂O₃ got no mass, and counts as a miss. P in Ge was within 1%, Sn in In₂O₃ about 10% too light, C in GaAs 45% too heavy, and Nb in SrTiO₃ 65% too light. Two labs' masses for Al in ZnO themselves differ by a factor of 1.8. Between two shapes of cell, for 120 donors and acceptors in r²SCAN, the dopant's effect on the Fermi level differed by a median of 0.006 eV (2% of its depth), and for one in ten by over 0.04 eV (9%). Its effect on the mass differed by under 4% of the mass for nine in ten."], "members": [{"member": "B", "note": "In HSE06, r²SCAN and TASK the undoped host has a valley further into the gap than the edge that is followed.", "HSE06": 0.291, "r²SCAN": 0.292, "TASK": 0.272, "LAK": 0.301}, {"member": "Al", "note": "In HSE06, r²SCAN and TASK the undoped host has a valley further into the gap than the edge that is followed.", "HSE06": 0.291, "r²SCAN": 0.293, "TASK": 0.274, "LAK": 0.302}, {"member": "Ga", "note": "In HSE06, r²SCAN and TASK the undoped host has a valley further into the gap than the edge that is followed.", "HSE06": 0.287, "r²SCAN": 0.288, "TASK": 0.269, "LAK": 0.298}, {"member": "In", "note": "In HSE06, r²SCAN and TASK the undoped host has a valley further into the gap than the edge that is followed.", "HSE06": 0.289, "r²SCAN": 0.29, "TASK": 0.272, "LAK": 0.301}], "agreement": {"margin": 0.02, "all methods": {"on_each_member's_sign": {"agree": 4, "disagree": 0}, "on_each_pair's_order": {"agree": 0, "disagree": 0, "too_close_to_tell": 6}}, "r²SCAN against HSE06": {"on_each_member's_sign": {"agree": 4, "disagree": 0}, "on_each_pair's_order": {"agree": 0, "disagree": 0, "too_close_to_tell": 6}, "mean_difference": 0.00125, "mean_absolute_difference_as_percent_of_the_mean_size": 0.4, "mean_absolute_difference_in_changes_between_members_as_percent_of_their_mean_size": null}, "TASK against HSE06": {"on_each_member's_sign": {"agree": 4, "disagree": 0}, "on_each_pair's_order": {"agree": 0, "disagree": 0, "too_close_to_tell": 6}, "mean_difference": -0.0177, "mean_absolute_difference_as_percent_of_the_mean_size": 6.1, "mean_absolute_difference_in_changes_between_members_as_percent_of_their_mean_size": null}, "LAK against HSE06": {"on_each_member's_sign": {"agree": 4, "disagree": 0}, "on_each_pair's_order": {"agree": 0, "disagree": 0, "too_close_to_tell": 6}, "mean_difference": 0.011, "mean_absolute_difference_as_percent_of_the_mean_size": 3.8, "mean_absolute_difference_in_changes_between_members_as_percent_of_their_mean_size": null}}}, {"quantity": "the holes' optical mass over that of the undoped host's rigid bands with as many, less one, in %", "methods_and_checks": ["Plane-wave PAW calculations in VASP 6.6.1 (our patched build) of ordered supercells with the undoped lattice, on r²SCAN's structures (with rVV10 in a layered host), with no spin–orbit coupling. Our own script unfolds their bands onto the host's. Between two shapes of cell, for 120 donors and acceptors in r²SCAN, the dopant's effect on the Fermi level differed by a median of 0.006 eV (2% of its depth), and for one in ten by over 0.04 eV (9%). Its effect on the mass differed by under 4% of the mass for nine in ten."], "members": [{"member": "B", "note": "In HSE06, r²SCAN and TASK the undoped host has a valley further into the gap than the edge that is followed.", "HSE06": 0.0, "r²SCAN": 1.0, "TASK": 1.0, "LAK": 1.0}, {"member": "Al", "note": "In HSE06, r²SCAN and TASK the undoped host has a valley further into the gap than the edge that is followed.", "HSE06": 0.0, "r²SCAN": 1.0, "TASK": 2.0, "LAK": 1.0}, {"member": "Ga", "note": "In HSE06, r²SCAN and TASK the undoped host has a valley further into the gap than the edge that is followed.", "HSE06": -1.0, "r²SCAN": 0.0, "TASK": 0.0, "LAK": 0.0}, {"member": "In", "note": "In HSE06, r²SCAN and TASK the undoped host has a valley further into the gap than the edge that is followed.", "HSE06": -1.0, "r²SCAN": 1.0, "TASK": 1.0, "LAK": 1.0}], "agreement": {"margin": 8.0, "all methods": {"on_each_member's_sign": {"agree": 0, "disagree": 0, "too_close_to_tell": 4}, "on_each_pair's_order": {"agree": 0, "disagree": 0, "too_close_to_tell": 6}}, "r²SCAN against HSE06": {"on_each_member's_sign": {"agree": 0, "disagree": 0, "too_close_to_tell": 4}, "on_each_pair's_order": {"agree": 0, "disagree": 0, "too_close_to_tell": 6}, "mean_difference": 1.25, "mean_absolute_difference_as_percent_of_the_mean_size": null, "mean_absolute_difference_in_changes_between_members_as_percent_of_their_mean_size": null}, "TASK against HSE06": {"on_each_member's_sign": {"agree": 0, "disagree": 0, "too_close_to_tell": 4}, "on_each_pair's_order": {"agree": 0, "disagree": 0, "too_close_to_tell": 6}, "mean_difference": 1.5, "mean_absolute_difference_as_percent_of_the_mean_size": null, "mean_absolute_difference_in_changes_between_members_as_percent_of_their_mean_size": null}, "LAK against HSE06": {"on_each_member's_sign": {"agree": 0, "disagree": 0, "too_close_to_tell": 4}, "on_each_pair's_order": {"agree": 0, "disagree": 0, "too_close_to_tell": 6}, "mean_difference": 1.25, "mean_absolute_difference_as_percent_of_the_mean_size": null, "mean_absolute_difference_in_changes_between_members_as_percent_of_their_mean_size": null}}}, {"quantity": "the lattice's mean linear strain over the dopants' density, in Å³", "methods_and_checks": [{"for": ["B", "C", "N", "Al", "Si", "Ga", "In", "Sn"], "about": "r²SCAN in VASP 6.6.1 (our patched build): the stress of an ordered supercell, relaxed at the undoped lattice, over the host's stiffness. Against measured lattices, for 17 dopants in Si, Ge, diamond, GaAs, GaSb and two oxides, the median error in the strain over the dopants' density was 0.25 Å³, or 9%, with every sign right, which passed our check. In those oxides, Nb's in SrTiO₃ was 1% too large, and Sn's in In₂O₃ 37% too small. It has no layered host."}, {"for": ["P", "As", "Sb", "Te", "Bi"], "about": "r²SCAN in VASP 6.6.1 (our patched build): the stress of an ordered supercell, relaxed at the undoped lattice, over the host's stiffness. Against measured lattices, for 17 dopants in Si, Ge, diamond, GaAs, GaSb and two oxides, the median error in the strain over the dopants' density was 0.25 Å³, or 9%, with every sign right, which passed our check. In those oxides, Nb's in SrTiO₃ was 1% too large, and Sn's in In₂O₃ 37% too small. It has no layered host. "}], "members": [{"member": "B", "note": "In HSE06, r²SCAN and TASK the undoped host has a valley further into the gap than the edge that is followed.", "r²SCAN": -7.12}, {"member": "C", "note": "In HSE06, r²SCAN, TASK and LAK other states lie between the host's edges, so the cell's own gap is narrower. In HSE06, r²SCAN and TASK the undoped host has a valley further into the gap than the edge that is followed.", "r²SCAN": -8.04}, {"member": "N", "note": "In HSE06 and r²SCAN its carriers are neither clearly free nor clearly bound. In HSE06, r²SCAN, TASK and LAK a band edge isn't well defined. In HSE06, r²SCAN and TASK the undoped host has a valley further into the gap than the edge that is followed.", "r²SCAN": -6.81}, {"member": "Al", "note": "In HSE06, r²SCAN and TASK the undoped host has a valley further into the gap than the edge that is followed.", "r²SCAN": 0.71}, {"member": "Si", "note": "In TASK other states lie between the host's edges, so the cell's own gap is narrower. In HSE06, r²SCAN and TASK the undoped host has a valley further into the gap than the edge that is followed.", "r²SCAN": -1.07}, {"member": "P", "note": "In HSE06, r²SCAN, TASK and LAK its effect on the Fermi level is uncertain. In HSE06, r²SCAN and TASK the undoped host has a valley further into the gap than the edge that is followed.", "r²SCAN": 0.77}, {"member": "Ga", "note": "In HSE06, r²SCAN and TASK the undoped host has a valley further into the gap than the edge that is followed.", "r²SCAN": 0.05}, {"member": "As", "note": "In HSE06, r²SCAN, TASK and LAK its effect on the Fermi level is uncertain. In HSE06, r²SCAN and TASK the undoped host has a valley further into the gap than the edge that is followed.", "r²SCAN": 2.57}, {"member": "In", "note": "In HSE06, r²SCAN and TASK the undoped host has a valley further into the gap than the edge that is followed.", "r²SCAN": 3.77}, {"member": "Sn", "note": "In r²SCAN and TASK other states lie between the host's edges, so the cell's own gap is narrower. In HSE06, r²SCAN and TASK the undoped host has a valley further into the gap than the edge that is followed.", "r²SCAN": 3.75}, {"member": "Sb", "note": "In HSE06, r²SCAN and TASK the undoped host has a valley further into the gap than the edge that is followed.", "r²SCAN": 5.94}, {"member": "Te", "note": "In HSE06, r²SCAN and TASK the undoped host has a valley further into the gap than the edge that is followed.", "r²SCAN": 7.27}, {"member": "Bi", "note": "In HSE06, r²SCAN and TASK the undoped host has a valley further into the gap than the edge that is followed.", "r²SCAN": 7.58}]}, {"quantity": "the scattering potential for holes, in eV Å³", "methods_and_checks": ["Plane-wave PAW calculations in VASP 6.6.1 (our patched build) of ordered supercells with the undoped lattice, on r²SCAN's structures (with rVV10 in a layered host), with no spin–orbit coupling. Our own script unfolds their bands onto the host's. The array folds host states near the valence edge onto each other, and the dopant's self-consistent potential mixes them. The scattering potential is the root-mean-square matrix element between those that first become nearly level, about 0.47 eV from the edge and 0.64 Å⁻¹ apart, times the cell's volume. Where a second band is nearly level at the same wavevector, the mean includes the element with it too, which may be zero by symmetry. In the Born approximation the rate of scattering between them goes as its square. It isn't a mobility, and says nothing of scattering between other states. It's left out where the dopant mixes them strongly with further levels. It hasn't been checked against measurements."], "members": [{"member": "B", "note": "In HSE06, r²SCAN and TASK the undoped host has a valley further into the gap than the edge that is followed.", "HSE06": 8.0, "r²SCAN": 8.0, "TASK": 8.0, "LAK": 7.0}, {"member": "Al", "note": "In HSE06, r²SCAN and TASK the undoped host has a valley further into the gap than the edge that is followed.", "HSE06": 20.0, "r²SCAN": 20.0, "TASK": 19.0, "LAK": 19.0}, {"member": "Ga", "note": "In HSE06, r²SCAN and TASK the undoped host has a valley further into the gap than the edge that is followed.", "HSE06": 22.0, "r²SCAN": 23.0, "TASK": 22.0, "LAK": 21.0}], "agreement": {"margin": 10.0, "all methods": {"on_each_member's_sign": {"agree": 2, "disagree": 0, "too_close_to_tell": 1}, "on_each_pair's_order": {"agree": 2, "disagree": 0, "too_close_to_tell": 1}}, "r²SCAN against HSE06": {"on_each_member's_sign": {"agree": 2, "disagree": 0, "too_close_to_tell": 1}, "on_each_pair's_order": {"agree": 2, "disagree": 0, "too_close_to_tell": 1}, "mean_difference": 0.333, "mean_absolute_difference_as_percent_of_the_mean_size": 2.0, "mean_absolute_difference_in_changes_between_members_as_percent_of_their_mean_size": null}, "TASK against HSE06": {"on_each_member's_sign": {"agree": 2, "disagree": 0, "too_close_to_tell": 1}, "on_each_pair's_order": {"agree": 2, "disagree": 0, "too_close_to_tell": 1}, "mean_difference": -0.333, "mean_absolute_difference_as_percent_of_the_mean_size": 2.0, "mean_absolute_difference_in_changes_between_members_as_percent_of_their_mean_size": null}, "LAK against HSE06": {"on_each_member's_sign": {"agree": 2, "disagree": 0, "too_close_to_tell": 1}, "on_each_pair's_order": {"agree": 2, "disagree": 0, "too_close_to_tell": 1}, "mean_difference": -1.0, "mean_absolute_difference_as_percent_of_the_mean_size": 6.0, "mean_absolute_difference_in_changes_between_members_as_percent_of_their_mean_size": null}}}, {"quantity": "the scattering potential for electrons, in eV Å³", "methods_and_checks": ["Plane-wave PAW calculations in VASP 6.6.1 (our patched build) of ordered supercells with the undoped lattice, on r²SCAN's structures (with rVV10 in a layered host), with no spin–orbit coupling. Our own script unfolds their bands onto the host's. The array folds host states near the conduction edge onto each other, and the dopant's self-consistent potential mixes them. The scattering potential is the root-mean-square matrix element between those that first become nearly level, about 0.25 eV from the edge and 0.64 Å⁻¹ apart, times the cell's volume. Where a second band is nearly level at the same wavevector, the mean includes the element with it too, which may be zero by symmetry. In the Born approximation the rate of scattering between them goes as its square. It isn't a mobility, and says nothing of scattering between other states. It's left out where the dopant mixes them strongly with further levels. It hasn't been checked against measurements."], "members": [{"member": "C", "note": "In HSE06, r²SCAN, TASK and LAK other states lie between the host's edges, so the cell's own gap is narrower. In HSE06, r²SCAN and TASK the undoped host has a valley further into the gap than the edge that is followed.", "TASK": 110.0}, {"member": "Si", "note": "In TASK other states lie between the host's edges, so the cell's own gap is narrower. In HSE06, r²SCAN and TASK the undoped host has a valley further into the gap than the edge that is followed.", "TASK": 22.0}, {"member": "P", "note": "In HSE06, r²SCAN, TASK and LAK its effect on the Fermi level is uncertain. In HSE06, r²SCAN and TASK the undoped host has a valley further into the gap than the edge that is followed.", "r²SCAN": 65.0, "TASK": 68.0}, {"member": "As", "note": "In HSE06, r²SCAN, TASK and LAK its effect on the Fermi level is uncertain. In HSE06, r²SCAN and TASK the undoped host has a valley further into the gap than the edge that is followed.", "HSE06": 72.0, "r²SCAN": 64.0, "TASK": 69.0}, {"member": "Sb", "note": "In HSE06, r²SCAN and TASK the undoped host has a valley further into the gap than the edge that is followed.", "r²SCAN": 16.0, "TASK": 18.0}], "agreement": {"margin": 10.0, "all methods": {"on_each_member's_sign": {"agree": 3, "disagree": 0}, "on_each_pair's_order": {"agree": 2, "disagree": 0, "too_close_to_tell": 1}}, "r²SCAN against TASK": {"on_each_member's_sign": {"agree": 3, "disagree": 0}, "on_each_pair's_order": {"agree": 2, "disagree": 0, "too_close_to_tell": 1}, "mean_difference": -3.33, "mean_absolute_difference_as_percent_of_the_mean_size": 6.5, "mean_absolute_difference_in_changes_between_members_as_percent_of_their_mean_size": 5.9}}}, {"quantity": "the Fermi level's depth into the conduction band, in eV", "methods_and_checks": ["Plane-wave PAW calculations in VASP 6.6.1 (our patched build) of ordered supercells with the undoped lattice, on r²SCAN's structures (with rVV10 in a layered host), with no spin–orbit coupling. Our own script unfolds their bands onto the host's. The rise of the absorption edge, or of the Fermi level over the valence edge, missed our check: for 10 donors in oxides and GaN, HSE06's was always above the measured one, by a median of 0.24 eV, or 82%, and the meta-GGAs' by 0.23 to 0.29 eV. It had the right order in 39 of the 41 pairs of one lab's samples that differ by over 0.05 eV. Between two shapes of cell, for 120 donors and acceptors in r²SCAN, the dopant's effect on the Fermi level differed by a median of 0.006 eV (2% of its depth), and for one in ten by over 0.04 eV (9%). Its effect on the mass differed by under 4% of the mass for nine in ten."], "members": [{"member": "P", "note": "In HSE06, r²SCAN, TASK and LAK its effect on the Fermi level is uncertain. In HSE06, r²SCAN and TASK the undoped host has a valley further into the gap than the edge that is followed.", "HSE06": 0.473, "r²SCAN": 0.46, "TASK": 0.464, "LAK": 0.429}, {"member": "As", "note": "In HSE06, r²SCAN, TASK and LAK its effect on the Fermi level is uncertain. In HSE06, r²SCAN and TASK the undoped host has a valley further into the gap than the edge that is followed.", "HSE06": 0.471, "r²SCAN": 0.462, "TASK": 0.479, "LAK": 0.429}, {"member": "Sb", "note": "In HSE06, r²SCAN and TASK the undoped host has a valley further into the gap than the edge that is followed.", "HSE06": 0.428, "r²SCAN": 0.424, "TASK": 0.443, "LAK": 0.39}, {"member": "Bi", "note": "In HSE06, r²SCAN and TASK the undoped host has a valley further into the gap than the edge that is followed.", "HSE06": 0.437, "r²SCAN": 0.433, "TASK": 0.445, "LAK": 0.401}], "agreement": {"margin": 0.03, "all methods": {"on_each_member's_sign": {"agree": 4, "disagree": 0}, "on_each_pair's_order": {"agree": 1, "disagree": 0, "too_close_to_tell": 5}}, "r²SCAN against HSE06": {"on_each_member's_sign": {"agree": 4, "disagree": 0}, "on_each_pair's_order": {"agree": 2, "disagree": 0, "too_close_to_tell": 4}, "mean_difference": -0.0075, "mean_absolute_difference_as_percent_of_the_mean_size": 1.7, "mean_absolute_difference_in_changes_between_members_as_percent_of_their_mean_size": null}, "TASK against HSE06": {"on_each_member's_sign": {"agree": 4, "disagree": 0}, "on_each_pair's_order": {"agree": 2, "disagree": 0, "too_close_to_tell": 4}, "mean_difference": 0.0055, "mean_absolute_difference_as_percent_of_the_mean_size": 2.2, "mean_absolute_difference_in_changes_between_members_as_percent_of_their_mean_size": null}, "LAK against HSE06": {"on_each_member's_sign": {"agree": 4, "disagree": 0}, "on_each_pair's_order": {"agree": 2, "disagree": 0, "too_close_to_tell": 4}, "mean_difference": -0.04, "mean_absolute_difference_as_percent_of_the_mean_size": 8.8, "mean_absolute_difference_in_changes_between_members_as_percent_of_their_mean_size": null}}}, {"quantity": "the electrons' optical mass, in free electron masses", "methods_and_checks": ["Plane-wave PAW calculations in VASP 6.6.1 (our patched build) of ordered supercells with the undoped lattice, on r²SCAN's structures (with rVV10 in a layered host), with no spin–orbit coupling. Our own script unfolds their bands onto the host's. The masses missed our check against measured plasma energies: for 10 pairs of host and dopant, HSE06's median error was 32%, and the meta-GGAs' 19 to 34%. In HSE06, Mo in In₂O₃ got no mass, and counts as a miss. P in Ge was within 1%, Sn in In₂O₃ about 10% too light, C in GaAs 45% too heavy, and Nb in SrTiO₃ 65% too light. Two labs' masses for Al in ZnO themselves differ by a factor of 1.8. Between two shapes of cell, for 120 donors and acceptors in r²SCAN, the dopant's effect on the Fermi level differed by a median of 0.006 eV (2% of its depth), and for one in ten by over 0.04 eV (9%). Its effect on the mass differed by under 4% of the mass for nine in ten."], "members": [{"member": "P", "note": "In HSE06, r²SCAN, TASK and LAK its effect on the Fermi level is uncertain. In HSE06, r²SCAN and TASK the undoped host has a valley further into the gap than the edge that is followed.", "HSE06": 0.181, "r²SCAN": 0.182, "TASK": 0.177, "LAK": 0.196}, {"member": "As", "note": "In HSE06, r²SCAN, TASK and LAK its effect on the Fermi level is uncertain. In HSE06, r²SCAN and TASK the undoped host has a valley further into the gap than the edge that is followed.", "HSE06": 0.177, "r²SCAN": 0.178, "TASK": 0.173, "LAK": 0.191}, {"member": "Sb", "note": "In HSE06, r²SCAN and TASK the undoped host has a valley further into the gap than the edge that is followed.", "HSE06": 0.174, "r²SCAN": 0.175, "TASK": 0.17, "LAK": 0.187}, {"member": "Bi", "note": "In HSE06, r²SCAN and TASK the undoped host has a valley further into the gap than the edge that is followed.", "HSE06": 0.176, "r²SCAN": 0.177, "TASK": 0.175, "LAK": 0.192}], "agreement": {"margin": 0.01, "all methods": {"on_each_member's_sign": {"agree": 4, "disagree": 0}, "on_each_pair's_order": {"agree": 0, "disagree": 0, "too_close_to_tell": 6}}, "r²SCAN against HSE06": {"on_each_member's_sign": {"agree": 4, "disagree": 0}, "on_each_pair's_order": {"agree": 0, "disagree": 0, "too_close_to_tell": 6}, "mean_difference": 0.001, "mean_absolute_difference_as_percent_of_the_mean_size": 0.6, "mean_absolute_difference_in_changes_between_members_as_percent_of_their_mean_size": null}, "TASK against HSE06": {"on_each_member's_sign": {"agree": 4, "disagree": 0}, "on_each_pair's_order": {"agree": 0, "disagree": 0, "too_close_to_tell": 6}, "mean_difference": -0.00325, "mean_absolute_difference_as_percent_of_the_mean_size": 1.8, "mean_absolute_difference_in_changes_between_members_as_percent_of_their_mean_size": null}, "LAK against HSE06": {"on_each_member's_sign": {"agree": 4, "disagree": 0}, "on_each_pair's_order": {"agree": 0, "disagree": 0, "too_close_to_tell": 6}, "mean_difference": 0.0145, "mean_absolute_difference_as_percent_of_the_mean_size": 8.2, "mean_absolute_difference_in_changes_between_members_as_percent_of_their_mean_size": null}}}, {"quantity": "the electrons' optical mass over that of the undoped host's rigid bands with as many, less one, in %", "methods_and_checks": ["Plane-wave PAW calculations in VASP 6.6.1 (our patched build) of ordered supercells with the undoped lattice, on r²SCAN's structures (with rVV10 in a layered host), with no spin–orbit coupling. Our own script unfolds their bands onto the host's. Between two shapes of cell, for 120 donors and acceptors in r²SCAN, the dopant's effect on the Fermi level differed by a median of 0.006 eV (2% of its depth), and for one in ten by over 0.04 eV (9%). Its effect on the mass differed by under 4% of the mass for nine in ten."], "members": [{"member": "P", "note": "In HSE06, r²SCAN, TASK and LAK its effect on the Fermi level is uncertain. In HSE06, r²SCAN and TASK the undoped host has a valley further into the gap than the edge that is followed.", "HSE06": 3.0, "r²SCAN": 4.0, "TASK": 4.0, "LAK": 5.0}, {"member": "As", "note": "In HSE06, r²SCAN, TASK and LAK its effect on the Fermi level is uncertain. In HSE06, r²SCAN and TASK the undoped host has a valley further into the gap than the edge that is followed.", "HSE06": 1.0, "r²SCAN": 2.0, "TASK": 2.0, "LAK": 2.0}, {"member": "Sb", "note": "In HSE06, r²SCAN and TASK the undoped host has a valley further into the gap than the edge that is followed.", "HSE06": 0.0, "r²SCAN": 0.0, "TASK": 0.0, "LAK": 0.0}, {"member": "Bi", "note": "In HSE06, r²SCAN and TASK the undoped host has a valley further into the gap than the edge that is followed.", "HSE06": 1.0, "r²SCAN": 2.0, "TASK": 3.0, "LAK": 3.0}], "agreement": {"margin": 8.0, "all methods": {"on_each_member's_sign": {"agree": 0, "disagree": 0, "too_close_to_tell": 4}, "on_each_pair's_order": {"agree": 0, "disagree": 0, "too_close_to_tell": 6}}, "r²SCAN against HSE06": {"on_each_member's_sign": {"agree": 0, "disagree": 0, "too_close_to_tell": 4}, "on_each_pair's_order": {"agree": 0, "disagree": 0, "too_close_to_tell": 6}, "mean_difference": 0.75, "mean_absolute_difference_as_percent_of_the_mean_size": null, "mean_absolute_difference_in_changes_between_members_as_percent_of_their_mean_size": null}, "TASK against HSE06": {"on_each_member's_sign": {"agree": 0, "disagree": 0, "too_close_to_tell": 4}, "on_each_pair's_order": {"agree": 0, "disagree": 0, "too_close_to_tell": 6}, "mean_difference": 1.0, "mean_absolute_difference_as_percent_of_the_mean_size": null, "mean_absolute_difference_in_changes_between_members_as_percent_of_their_mean_size": null}, "LAK against HSE06": {"on_each_member's_sign": {"agree": 0, "disagree": 0, "too_close_to_tell": 4}, "on_each_pair's_order": {"agree": 0, "disagree": 0, "too_close_to_tell": 6}, "mean_difference": 1.25, "mean_absolute_difference_as_percent_of_the_mean_size": null, "mean_absolute_difference_in_changes_between_members_as_percent_of_their_mean_size": null}}}, {"quantity": "the rise of the vertical absorption edge with electrons, at the undoped lattice, in eV", "methods_and_checks": ["Plane-wave PAW calculations in VASP 6.6.1 (our patched build) of ordered supercells with the undoped lattice, on r²SCAN's structures (with rVV10 in a layered host), with no spin–orbit coupling. Our own script unfolds their bands onto the host's. None of these functionals has the carriers' dynamical screening, which narrows a real doped crystal's gap, and only the hybrid has part of their exchange. The rise of the absorption edge, or of the Fermi level over the valence edge, missed our check: for 10 donors in oxides and GaN, HSE06's was always above the measured one, by a median of 0.24 eV, or 82%, and the meta-GGAs' by 0.23 to 0.29 eV. It had the right order in 39 of the 41 pairs of one lab's samples that differ by over 0.05 eV."], "members": [{"member": "P", "note": "In HSE06, r²SCAN, TASK and LAK its effect on the Fermi level is uncertain. In HSE06, r²SCAN and TASK the undoped host has a valley further into the gap than the edge that is followed.", "HSE06": 0.423, "r²SCAN": 0.47, "TASK": 0.484, "LAK": 0.332}, {"member": "As", "note": "In HSE06, r²SCAN, TASK and LAK its effect on the Fermi level is uncertain. In HSE06, r²SCAN and TASK the undoped host has a valley further into the gap than the edge that is followed.", "HSE06": 0.434, "r²SCAN": 0.484, "TASK": 0.513, "LAK": 0.343}, {"member": "Sb", "note": "In HSE06, r²SCAN and TASK the undoped host has a valley further into the gap than the edge that is followed.", "HSE06": 0.45, "r²SCAN": 0.5, "TASK": 0.535, "LAK": 0.362}, {"member": "Bi", "note": "In HSE06, r²SCAN and TASK the undoped host has a valley further into the gap than the edge that is followed.", "HSE06": 0.415, "r²SCAN": 0.467, "TASK": 0.482, "LAK": 0.318}], "agreement": {"margin": 0.03, "all methods": {"on_each_member's_sign": {"agree": 4, "disagree": 0}, "on_each_pair's_order": {"agree": 1, "disagree": 0, "too_close_to_tell": 5}}, "r²SCAN against HSE06": {"on_each_member's_sign": {"agree": 4, "disagree": 0}, "on_each_pair's_order": {"agree": 1, "disagree": 0, "too_close_to_tell": 5}, "mean_difference": 0.0498, "mean_absolute_difference_as_percent_of_the_mean_size": 11.6, "mean_absolute_difference_in_changes_between_members_as_percent_of_their_mean_size": null}, "TASK against HSE06": {"on_each_member's_sign": {"agree": 4, "disagree": 0}, "on_each_pair's_order": {"agree": 1, "disagree": 0, "too_close_to_tell": 5}, "mean_difference": 0.073, "mean_absolute_difference_as_percent_of_the_mean_size": 17.0, "mean_absolute_difference_in_changes_between_members_as_percent_of_their_mean_size": null}, "LAK against HSE06": {"on_each_member's_sign": {"agree": 4, "disagree": 0}, "on_each_pair's_order": {"agree": 1, "disagree": 0, "too_close_to_tell": 5}, "mean_difference": -0.0917, "mean_absolute_difference_as_percent_of_the_mean_size": 21.3, "mean_absolute_difference_in_changes_between_members_as_percent_of_their_mean_size": null}}}]}